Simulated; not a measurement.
{"formula": "La2Pt3Zn", "space_group": "Fmmm", "property": "Bader charges", "method": {"name": "r²SCAN, with Bader's analysis of the density", "program": "our DFT code", "known_error": "In our tests on over 100 crystals, our DFT code's and VASP's mean charges of an element differed by 0.01 e in the median, and by about 0.3 e at most, in perchlorates, where our DFT code's match a calculation with all the electrons."}, "notes": ["Sites are numbered by element in the order of the structure's list, and are given only where an element's atoms differ by 0.05 e or more.", "A Bader charge is not an oxidation state: in a salt it's usually smaller, and in an alloy it also counts how the atoms share the space.", "Our own script averages the atoms' charges, and gives any maximum of the density on a bond between two like atoms of a non-metal or metalloid to those atoms.", "Electrons between the atoms, as in an electride, count as an atom's unless the density has a maximum there.", "The values leave out spin–orbit coupling."], "values": {"mean_charges_e": {"La": 1.66, "Pt": -1.14, "Zn": 0.1}, "charges_of_unlike_sites_e": {"Pt1": -1.18, "Pt2": -1.12}, "mean_basin_volumes_Å3": {"La": 21.0, "Pt": 25.9, "Zn": 15.9}}, "structure": {"cell": {"a": 7.826, "b": 9.297, "c": 14.91}, "sites": [["La", "8f", 0.25, 0.25, 0.25], ["La", "8g", 0.2485, 0, 0], ["Pt", "8i", 0, 0, 0.1616], ["Pt", "16m", 0, 0.2339, 0.4093], ["Zn", "8i", 0, 0, 0.3291]], "relaxed_in": "r²SCAN", "starting_structure": "a calculated one from the Alexandria database"}, "ground_state": {"method": "r²SCAN", "program": "our DFT code", "energy_above_hull_meV_per_atom": 53, "magnetic_order": "none"}, "run_times": {"this_property": ["Our DFT code, r²SCAN single point with Bader charges (12 atoms, 360 k-points): 17 s on 16 vCPUs (AMD EPYC)."]}}